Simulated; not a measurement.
{"formula": "Sr2CaNpN4", "space_group": "Fmm2", "property": "altermagnetism and spin splitting", "method": {"name": "r²SCAN", "program": "dft", "known_error": "Its classing of a given order agreed with a second analysis for all 137 antiferromagnets in our tests, so it is as sure as the calculated order and structure."}, "notes": ["The values leave out spin–orbit coupling.", "The remaining notes are on the crystal's structure and ground state.", "A partly filled 5f shell has several states in r²SCAN, and a calculation can end in one that is up to 0.1 eV per atom above the lowest, with another gap and another ranking of the magnetic orders.", "The moments on neptunium are the spins alone, without the orbital moment, which opposes the spin and is usually as large or larger. The real moments on neptunium, and their order, may be quite different, or they may vanish.", "r²SCAN puts the filled 5f levels of neptunium too high and the empty ones too low, so the real gap may be much wider than r²SCAN's.", "With spin–orbit coupling a gap in r²SCAN is usually too narrow, so it needn't be nearer the real one than the gap without.", "r²SCAN can choose the wrong magnetic order, or give one to a crystal that really has none."], "values": {"is_altermagnet": false, "largest_spin_moment_within_a_sphere_μB": 1.05}, "structure": {"cell": {"a": 6.992, "b": 10.733, "c": 6.991}, "sites": [["Sr", "8b", 0.25, 0.25, 0], ["Ca", "4a", 0, 0, 0.2497], ["Np", "4a", 0, 0, 0.747], ["N", "8c", 0, 0.1826, 0.7502], ["N", "8d", 0.2447, 0, 0.5048]], "relaxed_in": "r²SCAN", "starting_structure": "a calculated one, made by putting other elements into a structure from the Materials Project or the Crystallography Open Database and relaxing it with the learned potential PET-OMat"}, "ground_state": {"method": "r²SCAN", "program": "dft", "energy_above_hull_meV_per_atom": 36, "magnetic_order": "antiferromagnetic"}, "notes_on_the_results": {"notes": ["In the calculated order, spins are opposed in all of the Np–Np pairs at 4.94 Å and in half at 6.40 Å. The real crystal's pattern can be another.", "It isn't an altermagnet, since a translation takes one spin's atoms to the other's, which makes the two spins' bands the same at every k-point. None of the orders that were searched is one."]}}